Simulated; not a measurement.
{"formula": "AgZn2BO4", "space_group": "I-42m", "property": "lattice thermal conductivity", "of": {"temperature_K": 600}, "method": {"name": "the phonons' Boltzmann equation with three-phonon, four-phonon and isotope scattering, and wave-like tunnelling between branches, on forces from r²SCAN", "program": "The DFT code, phono3py 4.13 and FourPhonon 1.3, with our own scripts for the force constants", "known_error": "In our test of r²SCAN near 300 K on 7 crystals with such strongly damped phonons, it was typically a factor of 1.4 from the measured value, and mostly too low."}, "notes": ["The crystal is taken as perfectly ordered, and any mixing of its elements on one kind of site, as in a solid solution, would usually lower the conductivity, and greatly if their masses differ widely.", "The conductivity is a mean over directions, for the perfect lattice as it is at 0 K, whether or not that survives to this temperature.", "The force constants were fitted to the forces in 140 randomly displaced supercells, with Born charges found by perturbation theory with r²SCAN.", "The strongest bonds set the cubic forces' share, which says little of a loosely held atom.", "The carriers' medians are weighted by the heat that each mode carries, and that of the free path needn't be the product of the other two. These medians follow whichever modes still carry the heat, so more scattering can raise them.", "Branches are counted from the lowest at each wavevector.", "The phonons' mesh has 1,134 wavevectors, and a listed mode's share of the heat is that of all its equivalent wavevectors together. The modes nearest Γ also stand for the longer waves that the mesh misses, so their shares, and those of the lowest frequencies, depend on the mesh. The four-phonon rates are sampled at random, so the lifetime and share of a mode that is scattered mostly that way can be far off.", "Tunnelling between branches is in the conductivity, and is left out of the shares of the heat and of the medians.", "The grains' walls are taken to scatter every phonon. The values by axis within one grain have the bulk crystal's tunnelling.", "Wavevectors q are in the reciprocal axes of the conventional cell.", "The remaining notes are on the crystal's structure and ground state.", "r²SCAN puts Cu's and Ag's filled d levels too high, so such a compound's gap is typically 0.8 to 1.5 eV too narrow, and can close."], "caution": "Some of these results are doubtful; see the notes after them.", "values": {"conductivity_W_per_m_K": 3.0, "conductivity_by_axis_W_per_m_K": {"a": 3.4, "b": 3.4, "c": 2.4}, "isotopically_pure_conductivity_W_per_m_K": 3.1, "conductivity_in_100_nm_grains_W_per_m_K": 2.5, "conductivity_by_axis_within_one_100_nm_grain_W_per_m_K": {"a": 2.7, "b": 2.7, "c": 1.9}, "frequency_below_which_heat_is_carried_in_100_nm_grains_cm-1": {"50%": 72, "90%": 214}, "percent_of_heat_by_the_lowest_three_branches_in_100_nm_grains": 58, "lattice_thermal_diffusivity_mm2_per_s": 0.85, "isochoric_heat_capacity_MJ_per_m3_K": 3.59, "heat_carriers": {"median_free_path_nm": 15, "median_speed_km_per_s": 2.4, "median_lifetime_ps": 6.1, "percent_of_heat_capacity_that_carries_half_the_heat": 0.9}, "frequency_below_which_heat_is_carried_cm-1": {"50%": 57, "90%": 186}, "percent_of_heat_by_frequency_cm-1": {"0 to 50": 45, "50 to 100": 24, "100 to 150": 14, "150 to 200": 8, "200 to 250": 3, "250 to 300": 2, "over 300": 5}, "percent_of_heat_by_branch": {"1": 26, "2": 25, "3": 16, "4": 4, "5": 6, "6": 5, "7 to 24": 19}, "modes_that_carry_the_most_heat": [{"branch": 3, "at": "q = (1/9, 0, 0)", "equivalent_wavevectors": 4, "frequency_cm-1": 48, "speed_km_per_s": 5.8, "lifetime_ps": 10, "percent_of_heat": 4.6}, {"branch": 2, "at": "q = (1/9, 0, 0)", "equivalent_wavevectors": 4, "frequency_cm-1": 23, "speed_km_per_s": 2.9, "lifetime_ps": 39, "percent_of_heat": 4.2}, {"branch": 1, "at": "q = (1/9, 0, 0)", "equivalent_wavevectors": 4, "frequency_cm-1": 21, "speed_km_per_s": 2.7, "lifetime_ps": 37, "percent_of_heat": 3.5}, {"branch": 1, "at": "q = (1/9, 0, 1/7)", "equivalent_wavevectors": 8, "frequency_cm-1": 23, "speed_km_per_s": 2.3, "lifetime_ps": 27, "percent_of_heat": 3.0}, {"branch": 3, "at": "q = (1/9, 0, 1/7)", "equivalent_wavevectors": 8, "frequency_cm-1": 58, "speed_km_per_s": 4.7, "lifetime_ps": 6.5, "percent_of_heat": 3.0}, {"branch": 3, "at": "q = (0, 0, 1/7)", "equivalent_wavevectors": 2, "frequency_cm-1": 33, "speed_km_per_s": 4.9, "lifetime_ps": 23, "percent_of_heat": 2.9}, {"branch": 1, "at": "q = (1/9, 1/9, 1/7)", "equivalent_wavevectors": 8, "frequency_cm-1": 31, "speed_km_per_s": 2.8, "lifetime_ps": 17, "percent_of_heat": 2.5}, {"branch": 2, "at": "q = (1/9, 0, 1/7)", "equivalent_wavevectors": 8, "frequency_cm-1": 33, "speed_km_per_s": 3.0, "lifetime_ps": 13, "percent_of_heat": 2.4}], "heat_capacity_weighted_anharmonic_linewidth_percent_of_frequency": 4.7, "cubic_forces_at_classical_thermal_displacements_percent_of_harmonic": 24, "four_phonon_percent_of_heat_carrying_phonons_scattering": 24, "tunnelling_percent_of_conductivity": 13}, "structure": {"cell": {"a": 4.756, "c": 7.341}, "sites": [["Ag", "2a", 0, 0, 0], ["Zn", "4d", 0, 0.5, 0.25], ["B", "2b", 0, 0, 0.5], ["O", "8i", 0.1784, 0.1784, 0.3807]], "relaxed_in": "r²SCAN", "starting_structure": "a calculated one from the Alexandria database"}, "ground_state": {"method": "r²SCAN", "program": "dft", "energy_above_hull_meV_per_atom": 45, "magnetic_order": "none"}, "notes_on_the_results": {"notes": ["The conductivity would be 32% higher without four-phonon scattering, and unchanged in the relaxation-time approximation.", "Our own correction for the longest sound waves, which phono3py's mesh samples poorly, gives 12% of the conductivity.", "Tunnelling isn't calculated again for the mean values without four-phonon scattering, with one isotope of each element and in grains, but is held at 0.39 W/(m K).", "By the fitted force constants, the lowest optical mode at Γ is 84 cm⁻¹, moving the atoms mostly perpendicular to c, with 52% of its kinetic energy on Ag, 33% on Zn and 14% on O; and the lowest mode of the waves that double the cell, at q = (1/2, 1/2, 0), is 62 cm⁻¹, moving the atoms mostly perpendicular to c, with 79% of its kinetic energy on Ag and 12% on Zn.", "At 600 K its phonons are strongly damped. Heat then also shifts their frequencies, which is left out, and can change the value by a third or more.", "A separate calculation of its harmonic spectrum, by frozen waves, found no imaginary mode at its own wavevectors."]}, "run_times": {"this_property": ["Drawing of randomly displaced supercells: 1 s on 4 vCPUs (Intel Xeon).", "r²SCAN single point, 136 runs: from 12 s (24 atoms, 24 k-points) to 32 s (40 atoms, 16 k-points) on 4 vCPUs (AMD EPYC), summing to 47 min.", "r²SCAN single point, 8 runs: from 9 s (32 atoms, 32 k-points) to 18 s (40 atoms, 50 k-points) on 16 vCPUs (AMD EPYC), summing to 99 s.", "r²SCAN DFPT permittivity and Born charges with their ground state (8 atoms, 200 k-points, further k-points of its own for the field's response): 24 s on 4 vCPUs (AMD EPYC).", "phono3py and FourPhonon, phonon Boltzmann transport with three-phonon scattering and randomly sampled four-phonon processes, after a fit of force constants to given forces (8 atoms, 1,134 three-phonon q-points): 2.9 min on 16 vCPUs (Intel Xeon).", "Together these used 4.4 vCPU-hours."]}}